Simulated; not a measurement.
{"material": "amorphous AlLuO₃ on Si", "family": "amorphous insulators on silicon, germanium and other cubic channels", "design": {"channel": "Si", "host": "Al", "guest": "Lu", "share": 0.5, "nitrogen": 0}, "what": "one cell of amorphous AlLuO₃", "formula": "Al22Lu22O66", "method": "Quenched from the melt with the learned potential PET-MAD, which also gave the vibrations, and relaxed with its cell in r²SCAN (our DFT code). The gap with vibrations is from one snapshot, so its difference from the gap at rest is noisy. A gap is at Γ. It passes over one filled level for every 20 anions, and up to as many empty ones that are spread over fewer than ten atoms. The optical permittivity is from r²SCAN in VASP.", "check_against_measurements": {"summary": "This method failed its check, against internal photoemission from one group on 12 channels and photoemission from seven groups on silicon. Between channels, a change in the insulator's conduction edge over the channel's valence edge was 0.68 eV off (root mean square), where 0.5 was allowed and predicting no change gives 0.70. A change of insulator was 0.69 eV off for electrons, against 0.64, and 0.87 for holes, against 0.92. Without silica, both were about twice as far off as predicting no change. Against internal photoemission, the conduction edges of insulators other than silica lay 0.5 eV too low on silicon, on average, and 0.5 eV too high on germanium. Barriers for holes were 0.7 eV too high on average, and Al₂O₃'s and HfO₂'s on silicon 0.9 to 2.3 eV too high. Nine of the alloy channels weren't compared, SiGe among them. The channel's gap, which the barrier for electrons subtracts, is unchecked, as are the density, the permittivity and the bonds.", "properties": {}}, "caveats": ["By our own rule, a cell is partly crystallised if its cations' strongest Bragg peak is over half a perfect crystal's. Glassy ones have 0.15 to 0.4 of it, and some lie between.", "The hybrid's gaps of these glasses can miss those of real films by about 2 eV either way. Silica's is 9.9 eV against a measured 8.9 (Afanas'ev and Stesmans, 2000)."], "quench_ps": 15.0, "partly_crystallised": false, "density_g_cm3": 6.652, "optical_permittivity_zz": 3.244, "gap_ev": {"r2scan": 4.157, "hse06": 5.334, "dielectric_dependent_pbe0": 6.631, "dielectric_dependent_pbe0_with_vibrations": 6.422}, "cations": {"Al": {"anions_around": 4.364, "median_bond_angstrom": 1.791}, "Lu": {"anions_around": 6.636, "median_bond_angstrom": 2.255}}, "largest_force_left_ev_angstrom": 0.013, "structure_from_learned_potential": {"lattice_angstrom": [[11.103, 0.0, 0.0], [0.0, 11.103, 0.0], [0.0, 0.0, 11.103]], "sites_fractional": [["Al", 0.7266, 0.2031, 0.4939], ["O", 0.6685, 0.5452, 0.9304], ["O", 0.5142, 0.1563, 0.2196], ["Al", 0.8012, 0.0111, 0.6852], ["O", 0.098, 0.3145, 0.385], ["O", 0.0134, 0.6364, 0.2747], ["O", 0.1867, 0.1896, 0.1768], ["Lu", 0.7058, 0.4181, 0.2784], ["O", 0.6168, 0.7955, 0.9383], ["O", 0.0765, 0.0224, 0.0556], ["O", 0.2071, 0.8872, 0.8189], ["O", 0.9008, 0.384, 0.2623], ["O", 0.82, 0.0685, 0.1805], ["O", 0.2574, 0.6313, 0.9286], ["Lu", 0.6515, 0.7272, 0.7526], ["Al", 0.1202, 0.2262, 0.8032], ["Lu", 0.201, 0.4614, 0.0218], ["O", 0.5999, 0.3469, 0.8243], ["Al", 0.8536, 0.6662, 0.2484], ["Lu", 0.9509, 0.8845, 0.4875], ["O", 0.8103, 0.7505, 0.5814], ["Al", 0.6815, 0.2474, 0.7344], ["Al", 0.4957, 0.0739, 0.0781], ["O", 0.2498, 0.1404, 0.7622], ["Lu", 0.1377, 0.7124, 0.8078], ["O", 0.7465, 0.3223, 0.0662], ["O", 0.5493, 0.1383, 0.7235], ["O", 0.0447, 0.6955, 0.64], ["O", 0.1191, 0.8354, 0.1881], ["Lu", 0.8732, 0.628, 0.9688], ["Lu", 0.4091, 0.2579, 0.8054], ["O", 0.4579, 0.2003, 0.9855], ["O", 0.5542, 0.7736, 0.5879], ["O", 0.8463, 0.9509, 0.9754], ["Al", 0.7027, 0.8971, 0.0317], ["Al", 0.3027, 0.9911, 0.743], ["O", 0.3318, 0.2816, 0.3858], ["Lu", 0.2313, 0.3705, 0.5488], ["O", 0.0011, 0.0123, 0.3468], ["O", 0.8219, 0.6098, 0.7794], ["O", 0.965, 0.2494, 0.0949], ["Lu", 0.5631, 0.3628, 0.0115], ["Al", 0.217, 0.3051, 0.2787], ["O", 0.2367, 0.5568, 0.6958], ["O", 0.7969, 0.7652, 0.1111], ["Al", 0.9245, 0.3459, 0.6389], ["Al", 0.4379, 0.671, 0.608], ["Lu", 0.9394, 0.9172, 0.175], ["Lu", 0.5405, 0.9799, 0.5637], ["O", 0.8837, 0.2489, 0.5206], ["Al", 0.0946, 0.1824, 0.0383], ["O", 0.4395, 0.7076, 0.0916], ["O", 0.0065, 0.1483, 0.8788], ["Lu", 0.8231, 0.1494, 0.9938], ["Al", 0.8972, 0.6338, 0.6409], ["Al", 0.8943, 0.3968, 0.1027], ["O", 0.0809, 0.3153, 0.6792], ["Al", 0.5863, 0.0222, 0.8252], ["O", 0.3348, 0.9752, 0.589], ["O", 0.5813, 0.8974, 0.3937], ["O", 0.3749, 0.961, 0.0825], ["O", 0.3203, 0.9377, 0.3469], ["O", 0.4398, 0.9557, 0.8183], ["O", 0.5992, 0.9266, 0.1547], ["O", 0.559, 0.1366, 0.4527], ["O", 0.445, 0.6708, 0.7735], ["O", 0.2608, 0.4356, 0.1986], ["O", 0.7412, 0.2267, 0.3384], ["O", 0.6558, 0.308, 0.5885], ["O", 0.9465, 0.9541, 0.6829], ["O", 0.8436, 0.8114, 0.3348], ["O", 0.6212, 0.535, 0.6633], ["Lu", 0.0117, 0.9523, 0.8751], ["O", 0.5657, 0.6693, 0.2914], ["Lu", 0.4515, 0.8249, 0.2503], ["Lu", 0.4153, 0.5346, 0.305], ["Lu", 0.663, 0.0444, 0.2954], ["O", 0.9992, 0.4863, 0.0135], ["O", 0.1753, 0.2879, 0.9412], ["Lu", 0.2191, 0.9971, 0.1941], ["Lu", 0.3957, 0.8072, 0.944], ["O", 0.7529, 0.0438, 0.5359], ["O", 0.8155, 0.3576, 0.7558], ["O", 0.3032, 0.7455, 0.5715], ["O", 0.7705, 0.1269, 0.7899], ["O", 0.1274, 0.7992, 0.4464], ["O", 0.404, 0.3574, 0.6369], ["O", 0.8036, 0.5463, 0.1389], ["Al", 0.4821, 0.237, 0.3593], ["Al", 0.2712, 0.875, 0.4809], ["O", 0.3009, 0.6902, 0.3022], ["O", 0.7901, 0.5749, 0.37], ["Lu", 0.9893, 0.4839, 0.394], ["O", 0.1695, 0.5308, 0.4615], ["Al", 0.7059, 0.4749, 0.7884], ["O", 0.6724, 0.9242, 0.7306], ["Al", 0.177, 0.6485, 0.5619], ["Al", 0.1471, 0.7257, 0.2951], ["Lu", 0.9374, 0.1961, 0.3128], ["Al", 0.537, 0.4246, 0.5632], ["O", 0.5466, 0.3831, 0.3938], ["O", 0.4445, 0.5523, 0.5053], ["O", 0.9276, 0.4929, 0.5775], ["O", 0.9988, 0.7587, 0.9154], ["Al", 0.3459, 0.5533, 0.8149], ["O", 0.5474, 0.4708, 0.1646], ["O", 0.6304, 0.0459, 0.9758], ["Lu", 0.6154, 0.6434, 0.0919], ["Lu", 0.679, 0.7318, 0.4363], ["O", 0.3779, 0.4299, 0.9045]]}, "structure_after_r2scan": {"lattice_angstrom": [[10.86, -0.126, 0.17], [-0.126, 11.344, -0.109], [0.17, -0.109, 11.147]], "sites_fractional": [["Al", 0.7203, 0.2046, 0.4908], ["O", 0.6723, 0.5432, 0.9377], ["O", 0.5128, 0.1521, 0.2169], ["Al", 0.7987, 0.0236, 0.6877], ["O", 0.099, 0.3034, 0.3714], ["O", 0.0241, 0.628, 0.2816], ["O", 0.2024, 0.1858, 0.1599], ["Lu", 0.7059, 0.4205, 0.2806], ["O", 0.6171, 0.7938, 0.9337], ["O", 0.0766, 0.0203, 0.0517], ["O", 0.1998, 0.8924, 0.816], ["O", 0.904, 0.3826, 0.2617], ["O", 0.8251, 0.0703, 0.1806], ["O", 0.2592, 0.6422, 0.9391], ["Lu", 0.6607, 0.7368, 0.7458], ["Al", 0.1132, 0.2249, 0.7977], ["Lu", 0.2063, 0.4626, 0.0235], ["O", 0.5906, 0.3556, 0.8224], ["Al", 0.866, 0.658, 0.2467], ["Lu", 0.9485, 0.9017, 0.4793], ["O", 0.8175, 0.7497, 0.5818], ["Al", 0.674, 0.2557, 0.7341], ["Al", 0.4717, 0.0937, 0.0733], ["O", 0.2442, 0.141, 0.7498], ["Lu", 0.1448, 0.7147, 0.8086], ["O", 0.7492, 0.3192, 0.0634], ["O", 0.5383, 0.1476, 0.726], ["O", 0.0579, 0.6725, 0.6427], ["O", 0.1139, 0.8337, 0.1876], ["Lu", 0.8775, 0.6181, 0.9662], ["Lu", 0.3965, 0.271, 0.8085], ["O", 0.4501, 0.216, 0.9857], ["O", 0.5583, 0.7775, 0.5868], ["O", 0.8371, 0.9516, 0.9742], ["Al", 0.6868, 0.9074, 0.0177], ["Al", 0.3013, 0.9948, 0.7453], ["O", 0.3274, 0.2549, 0.377], ["Lu", 0.228, 0.3281, 0.5377], ["O", 0.0144, 0.0209, 0.3337], ["O", 0.8204, 0.6094, 0.7739], ["O", 0.9743, 0.2508, 0.0939], ["Lu", 0.5671, 0.3756, 0.013], ["Al", 0.2245, 0.2966, 0.267], ["O", 0.2486, 0.5536, 0.7168], ["O", 0.8237, 0.7448, 0.1132], ["Al", 0.9188, 0.3487, 0.6319], ["Al", 0.4416, 0.6731, 0.6118], ["Lu", 0.9313, 0.9098, 0.1641], ["Lu", 0.5409, 0.98, 0.564], ["O", 0.8815, 0.252, 0.513], ["Al", 0.103, 0.1772, 0.0318], ["O", 0.4412, 0.7137, 0.0944], ["O", 0.0034, 0.1449, 0.8807], ["Lu", 0.8257, 0.1509, 0.9987], ["Al", 0.9016, 0.6313, 0.6348], ["Al", 0.8994, 0.3952, 0.1019], ["O", 0.0722, 0.3078, 0.6747], ["Al", 0.5817, 0.0388, 0.8258], ["O", 0.3358, 0.9622, 0.5937], ["O", 0.5844, 0.9009, 0.3946], ["O", 0.3754, 0.9648, 0.0944], ["O", 0.3158, 0.933, 0.3538], ["O", 0.4335, 0.9666, 0.8286], ["O", 0.624, 0.8962, 0.1615], ["O", 0.5564, 0.134, 0.4524], ["O", 0.4483, 0.6855, 0.7771], ["O", 0.2641, 0.4317, 0.2001], ["O", 0.7346, 0.2271, 0.335], ["O", 0.6512, 0.3107, 0.5871], ["O", 0.944, 0.9645, 0.682], ["O", 0.8533, 0.8106, 0.3335], ["O", 0.6133, 0.5371, 0.6673], ["Lu", 0.0093, 0.949, 0.8703], ["O", 0.5598, 0.6751, 0.2964], ["Lu", 0.4492, 0.8274, 0.253], ["Lu", 0.4119, 0.5402, 0.3138], ["Lu", 0.6584, 0.0427, 0.2866], ["O", 0.0068, 0.4816, 0.0075], ["O", 0.1827, 0.2872, 0.9298], ["Lu", 0.2027, 0.9998, 0.2147], ["Lu", 0.3983, 0.813, 0.9516], ["O", 0.7528, 0.052, 0.5394], ["O", 0.8107, 0.3626, 0.7525], ["O", 0.2983, 0.7327, 0.5708], ["O", 0.7558, 0.1348, 0.7968], ["O", 0.1165, 0.8146, 0.4451], ["O", 0.3956, 0.3515, 0.6305], ["O", 0.8115, 0.5354, 0.1392], ["Al", 0.485, 0.2317, 0.3591], ["Al", 0.2676, 0.8632, 0.487], ["O", 0.2958, 0.6922, 0.3114], ["O", 0.786, 0.5782, 0.3669], ["Lu", 0.0035, 0.4757, 0.3909], ["O", 0.1864, 0.4987, 0.4747], ["Al", 0.7017, 0.4817, 0.787], ["O", 0.6673, 0.9346, 0.7327], ["Al", 0.1944, 0.6094, 0.5818], ["Al", 0.1434, 0.7356, 0.2998], ["Lu", 0.9343, 0.1968, 0.3051], ["Al", 0.5322, 0.4261, 0.5641], ["O", 0.5382, 0.3797, 0.395], ["O", 0.45, 0.5553, 0.5088], ["O", 0.9237, 0.4905, 0.5683], ["O", 0.9919, 0.76, 0.9053], ["Al", 0.3567, 0.5663, 0.8302], ["O", 0.55, 0.4784, 0.1708], ["O", 0.6125, 0.0465, 0.9837], ["Lu", 0.6211, 0.6536, 0.101], ["Lu", 0.6832, 0.7364, 0.4316], ["O", 0.3826, 0.4431, 0.9131]]}, "run_times": ["r²SCAN and HSE06 on the channel's crystal in our DFT code (8 atoms): 26 s on 16 vCPUs (Intel Xeon).", "melt, quench and vibrations of the glass with PET-MAD, 6 runs (110 atoms): 2,992 to 3,443 s each on 4 vCPUs (AMD EPYC).", "r²SCAN relaxation of the glass in our DFT code, 6 runs (110 atoms): 153 to 963 s each on 16 vCPUs (AMD EPYC, Intel Xeon).", "levels of the glass in our DFT code, once with HSE06 and twice with dielectric-dependent PBE0, 6 runs (110 atoms): 305 to 1,086 s each on 16 vCPUs (AMD EPYC, Intel Xeon).", "melt and quench of the insulator on the channel with PET-MAD, 10 runs (224 atoms): 840 to 2,180 s each on 16 vCPUs (AMD EPYC, Intel Xeon).", "r²SCAN relaxation of the stack in our DFT code, 10 runs (224 atoms): 108 to 184 s each on 16 vCPUs (AMD EPYC, Intel Xeon)."]}